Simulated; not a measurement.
{"formula": "InSiPo", "space_group": "R-3m", "property": "effective masses", "method": {"name": "r²SCAN+rVV10 without spin–orbit coupling or phonons, as the bare bands' conductivity masses, averaged over each edge's carriers at 300 K", "program": "The DFT code and BoltzTraP2 26.3.1", "known_error": "In our tests on two lead chalcogenides, of whose gaps spin–orbit coupling takes much, masses without it were about four times the measured ones or more."}, "notes": ["A carrier's mass is the harmonic mean over directions.", "The distance to the next band is the least at one k-point, among the states within 0.1 eV of the edge.", "Coordinates of k are in the reciprocal axes of the conventional cell.", "The remaining notes are on the crystal's structure and ground state.", "Nearly all the compounds of Po from which the hull is built are copies of like elements' compounds, so a missing competing phase is likelier than usual.", "Without spin–orbit coupling, the gap in r²SCAN+rVV10 of a compound of Pb, Bi or Po can be far wider than the real one, as it is in PbTe and Bi₂Te₃.", "With spin–orbit coupling a gap in r²SCAN+rVV10 is usually too narrow, so it needn't be nearer the real one than the gap without."], "caution": "Some of these results are doubtful; see the notes after them.", "values": {"electron_mass_mₑ": 0.13, "electron_masses_by_direction_mₑ": {"in the ab plane": 0.093, "along c": 1.2}, "electron_density_of_states_mass_mₑ": 0.17, "effective_density_of_conduction_states_at_300_K_per_cm3": 1.7e+18, "conduction_bottom_at": "zone-boundary point k = (0, 0, 1.5)", "distance_to_the_next_conduction_band_eV": 0.84, "hole_mass_mₑ": 0.33, "hole_masses_by_direction_mₑ": {"in the ab plane": 1.1, "along c": 0.14}, "hole_density_of_states_mass_mₑ": 0.77, "effective_density_of_valence_states_at_300_K_per_cm3": 1.7e+19, "valence_top_at": "zone-boundary point k = (0, 0, 1.5)", "distance_to_the_next_valence_band_eV": 0.02}, "structure": {"cell": {"a": 4.164, "c": 37.254}, "sites": [["In", "6c", 0, 0, 0.2549], ["Si", "6c", 0, 0, 0.3242], ["Po", "6c", 0, 0, 0.1208]], "relaxed_in": "r²SCAN+rVV10", "starting_structure": "a guess, made by putting other elements into a structure that a learned potential had relaxed, and scaling its cell"}, "ground_state": {"method": "r²SCAN+rVV10", "program": "dft", "energy_above_hull_meV_per_atom": 132, "magnetic_order": "none"}, "notes_on_the_results": {"notes": ["Spin–orbit coupling, which is left out, takes much of HSE06's gap, so the real masses may be far from these, and even several times lighter.", "With spin–orbit coupling HSE06 leaves little or no gap, so the real crystal may be a semimetal without these band edges."]}, "run_times": {"this_property": ["r²SCAN+rVV10 single point with band energies, 3 runs (6 atoms, 128 k-points): from 19 s (bands at 1 k-point) to 36 s (bands at 121 k-points) on 4 vCPUs (Intel Xeon), summing to 80 s.", "r²SCAN+rVV10 single point with band energies, 4 runs (6 atoms, 128 k-points): from 14 s to 18 s (both of those: bands at 320 k-points) on 16 vCPUs (Intel Xeon), summing to 63 s.", "BoltzTraP2, band interpolation and Boltzmann transport (6 atoms, 6 bands, 527 irreducible k-points): 39 s on 4 vCPUs (Intel Xeon).", "Together these used 25 vCPU-minutes."]}}